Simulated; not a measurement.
{"formula": "K2ZnP4O12", "space_group": "Cc", "property": "relaxed structure and formation energy", "method": {"name": "r²SCAN", "program": "dft", "known_error": "On oxides and halides in our tests, it missed measured formation enthalpies by 0.07 eV per atom and volumes by 1% on average. Its competing phases and elements may have used any of our builds. Put on one zero, their energies agreed within 0.13 meV per atom in nine of ten, but about one magnetic run in fifty ended in another state."}, "notes": ["A learned potential took the relaxation's first steps, and DFT finished it. No distortion of lower symmetry was looked for, except any that an order of spins or orbitals brings, so the crystal may be unstable against one.", "The hull is built from a list of measured and predicted phases of these elements, in the same method. Most of those were relaxed by a learned potential and then loosely by DFT, which in a few left the potential's cell as it was.", "A label such as K1 counts that element's sites, in the structure's order.", "The formation energy is relative to bcc K, hcp Zn, black P (measured enthalpies usually start from red P or else from white P, which lies higher) and O₂ molecules.", "Our list of phases has no other structure of this formula, so none was compared.", "The gap in r²SCAN is typically 20 to 30% too narrow, by our tests."], "structure": {"cell": {"a": 11.106, "b": 12.519, "c": 7.651, "beta": 102.7}, "sites": [["K", "4a", 0, 0.1261, 0], ["K", "4a", 0.2001, 0.3655, 0.8337], ["Zn", "4a", 0.367, 0.1553, 0.1684], ["P", "4a", 0.0316, 0.1599, 0.494], ["P", "4a", 0.1867, 0.3114, 0.3394], ["P", "4a", 0.2587, 0.0736, 0.7567], ["P", "4a", 0.4795, 0.0765, 0.6011], ["O", "4a", 0.0019, 0.2368, 0.6282], ["O", "4a", 0.0834, 0.2216, 0.3407], ["O", "4a", 0.1016, 0.4115, 0.2581], ["O", "4a", 0.1482, 0.0897, 0.5868], ["O", "4a", 0.2382, 0.142, 0.9075], ["O", "4a", 0.2559, 0.3407, 0.5203], ["O", "4a", 0.2567, 0.2787, 0.2014], ["O", "4a", 0.27, 0.0444, 0.2788], ["O", "4a", 0.3737, 0.1234, 0.6909], ["O", "4a", 0.4379, 0.4161, 0.8983], ["O", "4a", 0.4673, 0.0411, 0.0743], ["O", "4a", 0.4893, 0.1489, 0.4497]], "relaxed_in": "r²SCAN", "before_relaxation": {"source": "a calculated one from the Materials Project", "space_group": "Cc", "cell": {"a": 11.224, "b": 12.705, "c": 7.821, "beta": 102.12}, "sites": [["K", "4a", 0, 0.1254, 0], ["K", "4a", 0.2015, 0.3659, 0.8246], ["Zn", "4a", 0.3638, 0.1546, 0.1584], ["P", "4a", 0.0328, 0.1617, 0.4888], ["P", "4a", 0.1865, 0.3137, 0.3322], ["P", "4a", 0.258, 0.0747, 0.7482], ["P", "4a", 0.4798, 0.0761, 0.5958], ["O", "4a", 0.0004, 0.237, 0.6208], ["O", "4a", 0.084, 0.2244, 0.3374], ["O", "4a", 0.1016, 0.4125, 0.2496], ["O", "4a", 0.1507, 0.0943, 0.5797], ["O", "4a", 0.2371, 0.1418, 0.8981], ["O", "4a", 0.2554, 0.3455, 0.5083], ["O", "4a", 0.2558, 0.2789, 0.1957], ["O", "4a", 0.2666, 0.0429, 0.2667], ["O", "4a", 0.375, 0.1235, 0.6869], ["O", "4a", 0.4419, 0.415, 0.8932], ["O", "4a", 0.4666, 0.0408, 0.0703], ["O", "4a", 0.4895, 0.1473, 0.4458]]}}, "values": {"formation_energy_eV_per_atom": -2.348, "energy_above_hull_meV_per_atom": 5, "cohesive_energy_eV_per_atom": 5.02, "band_gap_eV": 5.79, "gap_is_direct": true, "least_direct_gap_eV": 5.79, "density_g_per_cm3": 2.94, "volume_Å3_per_atom": 13.65, "magnetic_order": "none", "dimensions_of_bonding": 3, "is_polar": true, "nearest_neighbours_Å": {"P–O": 1.47, "Zn–O": 2.02, "K–O": 2.62}, "neighbours": {"K1": "11 O at 2.78 to 3.50 Å [2 more O at 3.85 to 3.90 Å]", "K2": "8 O at 2.62 to 3.12 Å [1 more O at 3.69 Å]", "Zn": "6 O at 2.02 to 2.28 Å [ZnO₆ octahedron, uneven bonds, angles 81 to 105°]", "P1, P2, P3 and P4": "4 O at 1.47 to 1.61 Å", "O1, O5 and O12": "1 P at 1.49 Å, 1 Zn at 2.09 to 2.28 Å (P–O–Zn 125 to 142°) and 2 K at 2.69 to 3.17 Å", "O2, O3 and O4": "2 P at 1.59 to 1.61 Å (133 to 147° apart) and 1 K at 2.83 to 3.16 Å", "O6": "1 P at 1.47 Å and 2 K at 2.62 and 2.78 Å", "O7": "1 P at 1.50 Å, 1 Zn at 2.02 Å (P–O–Zn 136°) and 2 K at 2.95 and 3.35 Å", "O8": "1 P at 1.49 Å and 1 Zn at 2.05 Å (P–O–Zn 132°)", "O9": "2 P at 1.60 Å (135° apart)", "O10": "1 P at 1.48 Å and 3 K (1 at 2.66, 1 at 2.79 and 1 at 3.31 Å)", "O11": "1 P at 1.49 Å, 1 Zn at 2.04 Å (P–O–Zn 133°) and 1 K at 3.12 Å"}, "shortest_distances_of_other_pairs_Å": {"K–P": 3.51, "K–Zn": 3.65}, "lowest_mixture_of_other_formulas": [{"formula": "KZnP3O9", "space_group": "R3", "share_of_atoms": 0.737, "formation_energy_eV_per_atom": -2.317, "structure_is_from": "OQMD"}, {"formula": "KPO3", "space_group": "P2_1/c", "share_of_atoms": 0.263, "formation_energy_eV_per_atom": -2.45, "structure_is_from": "the Materials Project"}], "energy_above_that_mixture_meV_per_atom": 5}, "notes_on_the_results": {"notes": ["Through its 6 O, Zn shares corners with 6 P. Through their 4 O, P1 and P2 each share corners with 1 Zn and 2 P (P–O–P 133 to 147°). Through their 4 O, P3 and P4 each share corners with 2 Zn and 2 P (P–O–P 133 to 147°). That count leaves out K.", "The relaxed crystal is itself among the listed phases, one from the Materials Project, and the Materials Project or the COD lists a sample in its space group.", "No moments survive from a start with parallel spins.", "The band gap is direct, at Γ. The valence bands are as high at a point near k = (0.13, 0, 0.2), to within 0.01 eV. Here k is in the reciprocal axes of the conventional cell."]}, "run_times": {"relaxation_and_ground_state": ["The learned potential PET-MAD, first guess at the structure, which DFT may not use (38 atoms): 20 s on 4 vCPUs (AMD EPYC).", "r²SCAN single point, 2 runs (38 atoms): 17 s (24 k-points, spin-polarised) and 29 s (75 k-points) on 16 vCPUs (AMD EPYC).", "r²SCAN relaxation (38 atoms, 24 k-points, 8 steps): 24 s on 16 vCPUs (AMD EPYC).", "r²SCAN single point with band energies, 2 runs (38 atoms, 24 k-points): 17 s (bands at 6 k-points) and 43 s (bands at 68 k-points) on 16 vCPUs (AMD EPYC).", "Together these used 36 vCPU-minutes."]}}